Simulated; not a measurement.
{"formula": "NbFeIrZn", "space_group": "F-43m", "property": "Bader charges", "method": {"name": "r²SCAN, with Bader's analysis of the density", "program": "our DFT code", "known_error": "In our tests on over 100 crystals, our DFT code's and VASP's mean charges of an element differed by 0.01 e in the median, and by about 0.3 e at most, in perchlorates, where our DFT code's match a calculation with all the electrons."}, "notes": ["A Bader charge is not an oxidation state: in a salt it's usually smaller, and in an alloy it also counts how the atoms share the space.", "Our own script averages the atoms' charges, and gives any maximum of the density on a bond between two like atoms of a non-metal or metalloid to those atoms.", "Electrons between the atoms, as in an electride, count as an atom's unless the density has a maximum there.", "The values leave out spin–orbit coupling.", "The remaining notes are on the crystal's structure and ground state.", "r²SCAN puts the magnetic metals Cr, Fe and Co too low in energy beside many of their compounds, so one that has been made can seem unstable, most of all where that element is among its competing phases.", "r²SCAN can give a metal moments that are too large, or that the real one lacks, and can choose the wrong order."], "caution": "The crystal's structure or ground state is in some doubt; see the notes after the results.", "values": {"mean_charges_e": {"Nb": 1.23, "Fe": 0.07, "Ir": -1.52, "Zn": 0.22}, "mean_basin_volumes_Å3": {"Nb": 12.9, "Fe": 12.4, "Ir": 20.6, "Zn": 11.6}}, "structure": {"cell": {"a": 6.127}, "sites": [["Nb", "4a", 0, 0, 0], ["Fe", "4c", 0.25, 0.25, 0.25], ["Ir", "4d", 0.75, 0.75, 0.75], ["Zn", "4b", 0.5, 0.5, 0.5]], "relaxed_in": "r²SCAN", "starting_structure": "a calculated one from the Open Quantum Materials Database"}, "ground_state": {"method": "r²SCAN", "program": "our DFT code", "energy_above_hull_meV_per_atom": 77, "magnetic_order": "antiferromagnetic"}, "notes_on_the_results": {"notes": ["The remaining notes are on the crystal's structure and ground state.", "In its magnetic order, a distortion strains the crystal by up to 1.1%, which is averaged out in the structure that is given."]}, "run_times": {"this_property": ["Our DFT code, r²SCAN single point with Bader charges (8 atoms, 2,048 k-points, spin-polarised): 1.8 min on 16 vCPUs (AMD EPYC)."]}}